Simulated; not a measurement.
{"formula": "La10Ga5Br4", "space_group": "I4/mcm", "property": "plasma frequency and Fermi velocity", "method": {"name": "r²SCAN+rVV10", "program": "The DFT code and BoltzTraP2 26.3.1", "known_error": "In our tests on 28 metals, its plasma frequencies missed the measured ones by 13% in the median and were mostly too high, most of all in the magnets Fe and FeSn, at 1.7 and 2.6 times the measured."}, "notes": ["BoltzTraP2 interpolated the bands from 918 irreducible k-points. The sums over the Fermi surface are at 300 K, without spin–orbit coupling. The plasma frequency is Drude's, unscreened. All electrons are taken to have one mean free path λ, which isn't calculated. Correlations that make electrons heavier are left out.", "These are the figures of the magnetic order that is given, and can change much with that order."], "caution": "The crystal's structure or ground state is in some doubt; see the notes after the results.", "values": {"plasma_frequency_eV": 1.21, "rms_fermi_velocity_1e5_m_per_s": 1.92, "resistivity_times_mean_free_path_1e-16_ohm_m2": 69.4, "lowest_plasma_frequency_eV": 0.94, "highest_plasma_frequency_eV": 1.32, "resistivity_times_mean_free_path_along_best_axis_1e-16_ohm_m2": 59.5, "resistivity_times_mean_free_path_along_worst_axis_1e-16_ohm_m2": 104, "spin_polarisation_of_current_percent": -7}, "structure": {"cell": {"a": 8.185, "c": 32.384}, "sites": [["La", "8f", 0, 0, 0.1545], ["La", "16l", 0.1676, 0.6676, 0.2028], ["La", "16l", 0.1703, 0.6703, 0.0734], ["Ga", "4a", 0, 0, 0.25], ["Ga", "16l", 0.1218, 0.6218, 0.3652], ["Br", "8f", 0, 0, 0.056], ["Br", "8h", 0.3568, 0.8568, 0]], "relaxed_in": "r²SCAN+rVV10", "starting_structure": "a measured one from the Crystallography Open Database"}, "ground_state": {"method": "r²SCAN+rVV10", "program": "dft", "energy_above_hull_meV_per_atom": 0, "magnetic_order": "ferromagnetic", "kind_of_order_is_decided_in_this_method": false}, "notes_on_the_results": {"notes": ["The plasma frequency is 1.32 eV in the ab plane and 0.94 along c, with a root mean square of 1.21.", "The resistivity times λ is 59.5 × 10⁻¹⁶ Ω m² in the ab plane and 104 along c, with a harmonic mean of 69.4.", "The mean plasma frequency is 0.82 eV for the majority spin and 0.89 eV for the minority spin, which add in squares. In these sums the two spins have 0.24 and 0.19 states per eV and atom, with root-mean-square velocities of 1.74 and 2.11 × 10⁵ m/s. With one relaxation time, the current's spin polarisation is 7%, in favour of the minority spin.", "The remaining notes are on the crystal's structure and ground state.", "The magnetic order is undecided, since a rougher run with opposed spins, which are slight within the atomic spheres, ended near or below parallel spins and wasn't followed up. DFT often gives a metal weak moments that the real one lacks, so this one's may not be real."]}, "run_times": {"this_property": ["r²SCAN+rVV10 single point with band energies, 12 runs (38 atoms, 100 k-points, spin-polarised): from 2.3 min (bands at 30 k-points) to 11 min (bands at 320 k-points) on 16 vCPUs (AMD EPYC), summing to 89 min.", "BoltzTraP2, band interpolation and Boltzmann transport, 6 runs (38 atoms): from 3 s (31 bands, 12 irreducible k-points) to 17 s (31 bands, 918 irreducible k-points) on 4 vCPUs (AMD EPYC), summing to 41 s.", "Together these used 24 vCPU-hours."]}}